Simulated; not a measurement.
{"material": "a (110) superlattice of rock-salt MgO and CaO, with 2 and 2 planes of cations in turn, stress-free", "wanted": "its energy against competing phases", "series": ["a (110) superlattice of rock-salt MgO and another oxide, with 2 and 2 planes of cations in turn, stress-free: that oxide changes", "a (hkl) superlattice of rock-salt MgO and CaO, with 2 and 2 planes of cations in turn, stress-free: the layers' plane changes", "a (110) superlattice of rock-salt MgO and CaO, stress-free: the number of planes of each changes"], "method": "Plane-wave PAW DFT in VASP 6.6.1 (a patched build, r10), at 0 K and without spin, in a neutral periodic cell, Mg₄Ca₄O₈. It has a cutoff of 600 eV, mostly the GW potentials, a correction for Pulay stress, and 24 k-points, moved a quarter of a step off Γ. The learned potential PET-MAD searched for distortions from 34 shaken starts, and PBEsol relaxed its lowest minimum. Each functional relaxed the atoms and the lattice itself, and went on downhill wherever a vibration at Γ was unstable, alone or with a strain, whose stiffness was taken from the learned potential. So only distortions with this cell's period were tried. Each other phase has its own search and relaxations, in a cell and on a k-mesh of its own. HSE06's energies are for the r²SCAN+rVV10 structures, as PBEsol's on a fine k-mesh plus the hybrid's change from it on a coarse one.", "definitions": "A formula unit is that of the undoped host, MgO, with its share of any added or missing atoms. Energies have no zero-point or thermal part, and no surfaces. A cell's framework is the bonds of the cations on Mg's sites, up to 1.3 times each one's mean length. The cell counts as its phase while it keeps most of the ideal framework's bonds, gains few others, and keeps roughly its shape, so it may be tilted, distorted, or rebuilt around a dopant. Coordinations are Hoppe's effective ones. Other compounds of these elements, which weren't tried, may lie lower.", "known_errors": ["Against measurements, where the first method is judged by marks that were set beforehand.", "Whether (Be,Mg)O films grow as rock salt or as wurtzite, in r²SCAN+rVV10, PBEsol, the LDA and HSE06: it's right in 2, 2, 2 and 2 of 2 (mark 100%). That passes.", "No superlattice has a check against measurements.", "No energy of splitting has a check against measurements.", "In four cases, finer k-meshes moved these energies by up to 1.5 meV per formula unit (6% of that difference), and HSE06's by up to 4 meV (1% of that one).", "The learned potential slightly favours polar forms. Of the first 135 cells that were searched again from another seed, two ended lower, by 1 and 4 meV per formula unit. "], "a_formula_unit_could_split_into": {"rock-salt MgO": 0.5, "rock-salt CaO": 0.5}, "its energy over the compounds into which it could split, in meV per formula unit": {"r²SCAN+rVV10": 194.8, "PBEsol": 161.1, "LDA": 166.7, "HSE06": 192.1, "methods_agree_on_the_sign": "yes"}, "each_phase_in_r²SCAN+rVV10": {"rock-salt": {"space_group": "Pmmn", "a_b_c_A": [4.47, 4.47, 4.579], "volume_per_formula_unit_A3": 22.88, "mean_bond_A_and_coordination": {"Mg": [2.169, 5.7], "Ca": [2.319, 5.9]}, "framework's_bonds": {"ideal": 48, "lost": 0, "new": 0}, "largest_shift_from_an_ideal_site_A": 0.15, "HSE06_gap_eV": 6.07}, "rock-salt MgO": {"space_group": "Fm-3m", "a_b_c_A": [4.187, 4.187, 4.187], "volume_per_formula_unit_A3": 18.35, "mean_bond_A_and_coordination": {"Mg": [2.093, 6.0]}, "framework's_bonds": {"ideal": 48, "lost": 0, "new": 0}, "largest_shift_from_an_ideal_site_A": 0.0, "HSE06_gap_eV": 6.66}, "rock-salt CaO": {"space_group": "Fm-3m", "a_b_c_A": [4.777, 4.777, 4.777], "volume_per_formula_unit_A3": 27.25, "mean_bond_A_and_coordination": {"Ca": [2.388, 6.0]}, "framework's_bonds": {"ideal": 48, "lost": 0, "new": 0}, "largest_shift_from_an_ideal_site_A": 0.0, "HSE06_gap_eV": 5.34}}, "run_times": ["a search with the learned potential PET-MAD, 3 runs (16 atoms): 26 to 34 s each on 16 vCPUs (AMD EPYC).", "PBEsol relaxation in VASP, 6 runs (16 atoms): 27 to 160 s each on 16 vCPUs (AMD EPYC, Intel Xeon).", "PBEsol forces on displaced atoms in VASP, 3 runs (16 atoms): 86 to 416 s each on 16 vCPUs (AMD EPYC).", "r²SCAN+rVV10 relaxation in VASP, 3 runs (16 atoms): 439 to 951 s each on 16 vCPUs (AMD EPYC).", "PBEsol permittivity and Born charges by perturbation theory in VASP, 4 runs (16 atoms): 111 to 528 s each on 16 vCPUs (AMD EPYC, Intel Xeon).", "r²SCAN+rVV10 forces on displaced atoms in VASP, 4 runs (16 atoms): 383 to 694 s each on 16 vCPUs (AMD EPYC).", "r²SCAN+rVV10 relaxation under constant forces in VASP (16 atoms): 425 s on 16 vCPUs (AMD EPYC).", "r²SCAN+rVV10 levels on a fine mesh in VASP (16 atoms): 344 s on 16 vCPUs (AMD EPYC).", "PBEsol relaxation under constant forces in VASP (16 atoms): 120 s on 16 vCPUs (AMD EPYC).", "PBEsol levels on a fine mesh in VASP, 4 runs (16 atoms): 38 to 185 s each on 16 vCPUs (AMD EPYC, Intel Xeon).", "LDA relaxation in VASP, 3 runs (16 atoms): 36 to 207 s each on 16 vCPUs (AMD EPYC, Intel Xeon).", "LDA forces on displaced atoms in VASP, 3 runs (16 atoms): 42 to 258 s each on 16 vCPUs (AMD EPYC).", "LDA permittivity and Born charges by perturbation theory in VASP (16 atoms): 231 s on 16 vCPUs (AMD EPYC).", "LDA relaxation under constant forces in VASP (16 atoms): 116 s on 16 vCPUs (AMD EPYC).", "LDA levels on a fine mesh in VASP (16 atoms): 162 s on 16 vCPUs (AMD EPYC).", "HSE06 single point in VASP, 3 runs (16 atoms): 140 to 238 s each on 32 vCPUs (AMD EPYC, Intel Xeon).", "dielectric-dependent hybrid single point in VASP (16 atoms): 152 s on 32 vCPUs (AMD EPYC)."]}